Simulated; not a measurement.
{"formula": "Cs4Ru2OCl10", "space_group": "Pbca", "property": "spin–orbit splittings at the band edges", "method": {"name": "r²SCAN with spin–orbit coupling", "program": "dft", "known_error": "In our tests on 11 semiconductors with no atom heavier than tellurium, r²SCAN's split-off energies were typically 5% under the measured ones (in Carrier and Wei, arXiv:cond-mat/0403409), while its gaps are usually too narrow, and its spin splittings have had only one test against measurement (Sakano et al., arXiv:1205.3005)."}, "notes": ["The bands, and so the gap, were made self-consistent with spin–orbit coupling, with no atom moved.", "The crystal has an inversion, which with time reversal keeps every level twofold, so no band's spins are split."], "caution": "The crystal's structure or ground state is in some doubt; see the notes after the results.", "structure": {"cell": {"a": 11.454, "b": 13.817, "c": 12.507}, "sites": [["Cs", "8c", 0.0197, 0.1455, 0.2766], ["Cs", "8c", 0.2122, 0.6378, 0.8966], ["Ru", "8c", 0.0909, 0.5916, 0.5557], ["O", "4a", 0, 0, 0], ["Cl", "8c", 0.0179, 0.0965, 0.7817], ["Cl", "8c", 0.0281, 0.2187, 0.0128], ["Cl", "8c", 0.2086, 0.7146, 0.6297], ["Cl", "8c", 0.2101, 0.6033, 0.4006], ["Cl", "8c", 0.2251, 0.0185, 0.1338]], "relaxed_in": "r²SCAN+rVV10", "starting_structure": "a measured one from the Crystallography Open Database"}, "values": {"r²SCAN_gap_without_the_coupling_eV": 0.85, "r²SCAN_gap_with_the_coupling_eV": 0.77, "valence_top_at": "Γ", "conduction_bottom_at": "Γ", "valence_spin_splitting_meV": 0, "valence_spin_splitting_coefficient_α_eV_Å": 0, "conduction_spin_splitting_meV": 0, "conduction_spin_splitting_coefficient_α_eV_Å": 0}, "ground_state": {"method": "r²SCAN+rVV10", "program": "dft", "energy_above_hull_meV_per_atom": 28, "magnetic_order": "none"}, "notes_on_the_results": {"notes": ["Without the coupling, neither edge is a threefold level that lies clear of the other bands, so no split-off energy is given.", "The remaining notes are on the crystal's structure and ground state.", "At its size, the gap in r²SCAN+rVV10 is typically 20 to 40% too narrow, by our tests, and can be under half the real one."]}, "run_times": {"this_property": ["r²SCAN single point, 2 runs (68 atoms): 13 s (8 k-points) and 69 s (24 k-points) on 16 vCPUs.", "r²SCAN single point with band energies, 2 runs (68 atoms, 24 k-points): 40 s (bands at 19 k-points) and 67 s (bands at 47 k-points) on 16 vCPUs (AMD EPYC).", "r²SCAN+SOC single point with band energies (68 atoms, 8 k-points, with a search for the band edges over many further k-points): 2.8 min on 16 vCPUs (Intel Xeon).", "Together these used 95 vCPU-minutes."]}}